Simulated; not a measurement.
{"formula": "Y3Pt2Zn4", "space_group": "C2/m", "property": "plasma frequency and Fermi velocity", "method": {"name": "r²SCAN", "program": "The DFT code and BoltzTraP2 26.3.1", "known_error": "In our tests on 28 metals, its plasma frequencies missed the measured ones by 13% in the median and were mostly too high, most of all in the magnets Fe and FeSn, at 1.7 and 2.6 times the measured."}, "notes": ["BoltzTraP2 interpolated the bands from 7168 irreducible k-points. The sums over the Fermi surface are at 300 K, without spin–orbit coupling. The plasma frequency is Drude's, unscreened. All electrons are taken to have one mean free path λ, which isn't calculated. Correlations that make electrons heavier are left out."], "values": {"plasma_frequency_eV": 4.26, "rms_fermi_velocity_1e5_m_per_s": 4.69, "resistivity_times_mean_free_path_1e-16_ohm_m2": 14.0, "lowest_plasma_frequency_eV": 3.67, "highest_plasma_frequency_eV": 5.02, "resistivity_times_mean_free_path_along_best_axis_1e-16_ohm_m2": 11.0, "resistivity_times_mean_free_path_along_worst_axis_1e-16_ohm_m2": 18.1}, "structure": {"cell": {"a": 10.578, "b": 4.375, "c": 8.388, "beta": 113.84}, "sites": [["Y", "2a", 0, 0, 0], ["Y", "4i", 0.3189, 0, 0.3511], ["Pt", "4i", 0.4004, 0, 0.7335], ["Zn", "4i", 0.0339, 0, 0.374], ["Zn", "4i", 0.2821, 0, 0.9517]], "relaxed_in": "r²SCAN", "starting_structure": "a calculated one from the Alexandria database"}, "ground_state": {"method": "r²SCAN", "program": "dft", "energy_above_hull_meV_per_atom": 41, "magnetic_order": "none"}, "notes_on_the_results": {"notes": ["The plasma frequency is 5.02 eV along b, 3.98 at 3° from the normal to the bc plane and 3.67 at 3° from c, with a root mean square of 4.26. On their own k-mesh, these sums have 0.62 states per eV and atom at the Fermi level.", "The resistivity times λ is 11.0 × 10⁻¹⁶ Ω m² along b, 14.6 at 8° from the normal to the bc plane and 18.1 at 8° from c, with a harmonic mean of 14.0."]}, "run_times": {"this_property": ["r²SCAN single point with band energies, 13 runs (9 atoms, 240 k-points): from 9 s (bands at 124 k-points) to 43 s (bands at 1,792 k-points) on 16 vCPUs (AMD EPYC), summing to 5.4 min.", "BoltzTraP2, band interpolation and Boltzmann transport, 4 runs (9 atoms, 6 bands): from 5 s (124 irreducible k-points) to 39 s (2,573 irreducible k-points) on 4 vCPUs (AMD EPYC), summing to 60 s.", "BoltzTraP2, band interpolation and Boltzmann transport (9 atoms, 6 bands, 7,168 irreducible k-points): 2.1 min on 32 vCPUs (Intel Xeon).", "Together these used 2.6 vCPU-hours."]}}